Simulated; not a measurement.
{"formula": "Li3BN2", "space_group": "P2_1/c", "property": "point defect", "of": {"defect": "N vacancy", "site": ["N", "4e", 0.4938, 0.2032, 0.1338]}, "method": {"name": "r²SCAN supercell at one k-point, searched from several starting structures in PBEsol, corrected for its size, and set against HSE06's band edges", "program": "VASP 6.6.1, with our DFT code for the band edges and the permittivity, and pydefect 0.10.1 for the correction", "known_error": "Seven anion vacancies' levels were 0.6 eV from measured ones on average; formation energies were 0.5 eV off for Schottky and Frenkel pairs, nearly all in halides, and a like calculation of neutral oxygen vacancies was 0.8 eV off."}, "notes": ["The remaining notes are on the crystal's structure and ground state.", "The gap in r²SCAN is typically 20 to 30% too narrow, by our tests."], "caution": "Some of these results are doubtful; see the notes after them.", "values": {"host_band_gap_eV": 4.7, "stable_charges": [1, 0, -1, -2], "further_charges_may_be_stable": true, "transition_levels": [{"charges": "+1/0", "above_valence_band_eV": 3.52, "below_conduction_band_eV": 1.19}, {"charges": "0/-1", "above_valence_band_eV": 4.23, "below_conduction_band_eV": 0.47}, {"charges": "-1/-2", "above_valence_band_eV": 4.69, "below_conduction_band_eV": 0.01}], "formation_energy_with_fermi_level_at_valence_band_top_eV": {"+1": -1.63, "0": 1.89, "-1": 6.12, "-2": 10.81, "-3": 16.22}, "formation_energy_with_fermi_level_in_mid_gap_eV": 0.72, "growth_for_these_energies": {"favours_the_defect": "most", "chemical_potentials_from_elements_at_0_K_eV": {"N": -2.63}, "in_equilibrium_with": ["elemental Li", "solid Li₈B₇ from our own calculations"]}, "opposite_growth": {"chemical_potentials_from_elements_at_0_K_eV": {"N": -1.03}, "in_equilibrium_with": ["N₂ gas at 1000 K and 1 bar"], "adds_to_formation_energy_eV": 1.6}, "unpaired_electrons": {"+1": 0, "0": 1, "-1": 0, "-2": 1}, "capture_of_a_carrier": {"charge_before": 0, "captures": "hole", "zero_phonon_line_eV": 3.52, "relaxation_energy_eV": 0.99, "mean_phonon_energy_meV": 79, "huang_rhys_factor": 12.5, "classical_barrier_to_nonradiative_capture_eV": 1.62, "emission_peak_if_radiative_eV": 2.53, "emission_width_at_300_K_eV": 0.69}}, "structure": {"cell": {"a": 5.105, "b": 7.039, "c": 6.722, "beta": 112.85}, "sites": [["Li", "4e", 0.2428, 0.2078, 0.3136], ["Li", "4e", 0.2487, 0.5126, 0.1247], ["Li", "4e", 0.2503, 0.5167, 0.5012], ["B", "4e", 0.2851, 0.6803, 0.8239], ["N", "4e", 0.0652, 0.5618, 0.7813], ["N", "4e", 0.4938, 0.2032, 0.1338]], "relaxed_in": "r²SCAN", "starting_structure": "a calculated one from the Materials Project"}, "ground_state": {"method": "r²SCAN", "program": "our DFT code", "energy_above_hull_meV_per_atom": 0, "magnetic_order": "none"}, "notes_on_the_results": {"notes": ["Charges from +3 to −3 were calculated, in a supercell of 96 atoms whose images lie 9.7 Å apart. There, at one mean-value k-point, away from Γ, VASP relaxed 13 defect structures with PBEsol, and then, with r²SCAN, the best at each charge that the defect held. A relaxation stops, often at its first step in the second functional, once it is predicted to gain under 4 meV more in the first or 8 meV in the second, and that gain is counted. One that runs out of steps may have up to 50 meV left. The size correction (after Kumagai and Oba) uses a static permittivity of 7.7 to 11.2 by axis. Of two sites it is on the one that is lowest at a charge of +3, by 0.14 eV in PBEsol. Its other charges were started only there, and on another site its levels may differ.", "Aligned by the mean electrostatic potential, HSE06's valence-band top lies 0.57 eV below r²SCAN's, and its conduction-band bottom 0.12 eV above r²SCAN's, whose gap is 4.01 eV with the supercell's settings. Unless it is said below, a deep level stays put while those edges move, so its depth changes by that edge's shift.", "At a charge of +1, its nearest B (at first 1.33 Å away) moves about 0.15 Å inwards. At a charge of 0, with one unpaired electron and 53% of the atoms' spin on one B, one N and one Li, its nearest B (at first 1.33 Å away) moves about 0.1 Å inwards. At a charge of −1, its nearest B (at first 1.33 Å away) moves about 0.05 Å inwards. At a charge of −2, with one unpaired electron and 51% of the atoms' spin on one B and one N, its nearest B (at first 1.33 Å away) moves about 0.15 Å inwards.", "At a charge of −3 it or the atoms near it can rearrange, but the best such structure that was found misses being stable by 0.71 eV where it comes nearest: its nearest B (at first 1.33 Å away) moves about 0.15 Å inwards.", "At a charge of 0 the defect can capture a hole from the valence-band top, which frees 3.52 eV. The atoms then move, by 3.3 amu^½ Å in mass-weighted distance, and give 0.99 eV to phonons, so the emission peaks at 2.53 eV. Of that relaxation, 0.35 eV is the correction for the cell's size, mostly for the ions' polarisation beyond it. The motion and its forces are only those within the cell. By the forces that set off that motion, the phonons' mean energy is 79 meV, and so the Huang–Rhys factor is 12. That makes the band 0.66 eV wide at half its height in the cold, and 0.69 eV at 300 K. The two states' parabolas cross 1.6 eV up, which is the classical barrier to capture without light. Any error in HSE06's gap passes into these energies. Stiff modes rule the phonons' mean energy, so the Huang–Rhys factor is a lower bound. The hole is taken from its band's edge, though by this method it first traps itself in this crystal, by perhaps 0.26 eV, which would lower the zero-phonon line by as much. In our tests in GaN, this method's emission peaks were 0.15 to 0.9 eV too low.", "That near the conduction-band bottom, and at so high a charge, (−1/−2) may not lie in the gap at all, given the error of the correction for the cell's size.", "With the Fermi level at the conduction-band bottom, B on N's site and a distant vacancy of B together cost 1.4 eV less, so there this vacancy may turn into such a pair.", "N₂ is taken as no richer than at 1000 K and 1 bar, and all else is at 0 K. With the Fermi level less than 1.63 eV above the valence-band top its energy is below zero, so it would form until it had pushed the Fermi level back.", "The size correction reaches 2.0 eV, so the energy at a charge of −3 is less sure. The level (−1/−2) lies inside r²SCAN's own conduction band, and would leave the gap if it moved with that edge to HSE06's. By this method, the last electron at a charge of −1 and −2 is bound hardly more deeply, if at all, than one that traps itself in the perfect crystal, which gains perhaps 0.42 eV with its self-interaction avoided. So it may belong or pass to the host, and those charges may not be stable. HSE06 often makes so wide a gap too narrow, by a few tenths of an eV or, in the widest, by over 2 eV, so levels may lie further from one edge or both than is given, and one just inside the true gap may be missed. The edges' error also passes into the formation energies of charged states, and of those with a shallow or localised carrier."]}, "run_times": {"this_property": ["Our DFT code, r²SCAN single point (24 atoms, 48 k-points): 10 s on 4 vCPUs (Intel Xeon).", "Our DFT code, HSE06 single point with band energies (24 atoms, 24 k-points, bands at 3 k-points): 40 s on 16 vCPUs (AMD EPYC).", "Our DFT code, r²SCAN single point with band energies (24 atoms, 90 k-points, bands at 4 k-points): 18 s on 4 vCPUs (AMD EPYC).", "Our DFT code, r²SCAN DFPT Γ-point phonons, permittivity and Born charges with their ground state (24 atoms, 48 k-points, further k-points of its own for the field's response): 36 s on 16 vCPUs (AMD EPYC).", "pydefect, finite-size charge corrections, 16 runs: 2 to 4 s each on 4 vCPUs, summing to 41 s.", "Its runs, timed or not, include those on the perfect crystal, and any on an element, but not those behind its hull of competing phases."]}}